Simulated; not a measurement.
{"formula": "CoMnS2", "space_group": "P-4m2", "property": "band gap", "method": {"name": "HSE06, without phonons or spin–orbit coupling", "program": "dft", "known_error": "In our tests on 44 magnetic insulators of 3d metals, HSE06 missed the measured gap, mostly an edge of absorption, by 0.7 eV on average, and was usually too wide."}, "notes": ["The least direct gap is taken within one spin.", "HSE06 can open a false gap in a magnetic chalcogenide, pnictide or intermetallic compound of V, Cr, Fe, Co or Ni that is really a metal, or make a real gap far too wide: in one of our tests three times the measured one.", "The remaining notes are on the crystal's structure and ground state.", "Without a U, r²SCAN+rVV10 can turn an insulating sulfide or selenide with moments into a metal, as r²SCAN did GaV₄S₈ in our tests, though most such metals had no gap in HSE06 either.", "r²SCAN+rVV10 can give a metal moments that are too large, or that the real one lacks, and can choose the wrong order."], "caution": "The crystal's structure or ground state is in some doubt; see the notes after the results.", "values": {"band_gap_eV": 1.29, "gap_type": "indirect", "valence_top_at": "R", "conduction_bottom_at": "M", "least_direct_gap_eV": 2.46, "least_direct_gap_at": "R"}, "structure": {"cell": {"a": 3.972, "c": 4.786}, "sites": [["Co", "1a", 0, 0, 0], ["Mn", "1b", 0.5, 0.5, 0], ["S", "2g", 0, 0.5, 0.2565]], "relaxed_in": "r²SCAN+rVV10", "starting_structure": "a calculated one from the Alexandria database"}, "ground_state": {"method": "r²SCAN+rVV10", "program": "dft", "energy_above_hull_meV_per_atom": 160, "band_gap_eV": 0.0, "magnetic_order": "ferrimagnetic"}, "notes_on_the_results": {"notes": ["Both edges belong to the majority spin.", "The structure was relaxed as a metal's, since r²SCAN+rVV10 leaves it no gap.", "The remaining notes are on the crystal's structure and ground state.", "The crystal's relaxation moved far from the starting structure.", "Learned potentials relaxed some other structures of this formula and put them higher, and DFT didn't calculate them, so one may still be lower."]}, "run_times": {"this_property": ["HSE06 single point with band energies (4 atoms, 216 k-points, bands at 3 k-points, spin-polarised): 24 s on 16 vCPUs (AMD EPYC)."]}}